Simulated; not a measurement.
{"formula": "NaTl2TiI6", "space_group": "P1", "property": "magnetic ground state among collinear orders", "method": {"name": "r²SCAN+U+rVV10 (U = 1.4 eV on Ti)", "program": "dft", "known_error": "On oxides and halides with a U in our tests, it told rightly whether a magnet has a net moment or is an antiferromagnet in 158 of 184, missed measured ordered moments by 0.3 μB on average, and gave an order to 10 of 11 that really have none. Its competing phases and elements may have used any of our builds. Put on one zero, their energies agreed within 0.13 meV per atom in nine of ten, but about one magnetic run in fifty ended in another state."}, "notes": ["The moments are spins alone, and a site's is that within a sphere whose radius is about 0.4 of its atom's shortest bond.", "The values with spin–orbit coupling rest on a further run, with no atom moved and the spins started along c. All the others leave it out.", "In our tests on five chlorides and bromides, the gap in r²SCAN with a U was up to 1.5 eV too narrow.", "A U can give moments to a compound with one d electron that really has none, as it does the metal SrVO₃, and VO₂, whose ions really pair.", "With a U, an order of the d orbitals can distort a crystal far more than it really does."], "caution": "Some of these results are doubtful; see the notes after them.", "values": {"magnetic_order": "ferromagnetic", "kind_of_order_is_decided_in_this_method": false, "net_moment_μB_per_formula_unit": 1.0, "magnetisation_T": 0.03, "site_moments_μB": {"Ti": 0.96}, "with_spin_orbit": {"sizes_of_spin_moments_μB": {"Ti": 0.96}, "net_spin_moment_μB_per_formula_unit": 1.0}, "without_it_on_the_same_k_points": {"sizes_of_spin_moments_μB": {"Ti": 0.96}, "net_spin_moment_μB_per_formula_unit": 1.0}}, "structure": {"cell": {"a": 8.041, "b": 8.041, "c": 8.066, "alpha": 61.64, "beta": 61.43, "gamma": 61.79}, "sites": [["Na", "1a", 0, 0, 0], ["Tl", "1a", 0.2199, 0.2157, 0.2183], ["Tl", "1a", 0.73, 0.7287, 0.7319], ["Ti", "1a", 0.5048, 0.5043, 0.5039], ["I", "1a", 0.1833, 0.3507, 0.7343], ["I", "1a", 0.2882, 0.8314, 0.6498], ["I", "1a", 0.3507, 0.739, 0.1814], ["I", "1a", 0.6518, 0.2826, 0.8323], ["I", "1a", 0.7325, 0.1828, 0.3512], ["I", "1a", 0.8335, 0.6493, 0.2846]], "relaxed_in": "r²SCAN+U+rVV10 (U = 1.4 eV on Ti)", "starting_structure": "a calculated one from the Alexandria database"}, "ground_state": {"method": "r²SCAN+U+rVV10", "program": "dft", "energy_above_hull_meV_per_atom": 42}, "notes_on_the_results": {"notes": ["The crystal's structure is within 0.1 Å of space group R3.", "The crystal's relaxation began in space group R3 with 10 atoms in the primitive cell, and didn't keep that symmetry.", "The magnetic order is undecided, since the lowest states are too close to rank with confidence. One of them has opposed spins and no net moment, and the values are for another. The spins lie 8.0 Å or more apart and hardly couple, so they would be paramagnetic at all but the lowest temperatures.", "This is the lowest state found from nine collinear starts. With the full k-points, and relaxed only where that promised a gain, the best other state, in which the share of Ti–Ti pairs that are opposed is none at 8.04 Å and all at 8.07 Å, lies within 0.1 meV per Ti of it. The gap depends on the order: in r²SCAN+U+rVV10 and on the same k-points, another state, with opposed spins and no net moment, has a gap that is 0.13 eV wider.", "The electrons with a U may settle in several states, and this is the lowest that a search found in this cell. The orbitals with a U have less symmetry than the starting structure, and the atoms were free to follow. A run that starts from free atoms' orbitals, with high parallel spins, ends instead in a metal. That lies 39 meV per atom above the lowest state that a search of the orbitals finds, with both on a starting guess that a learned potential had relaxed and DFT hadn't."]}}